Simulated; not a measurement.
{"formula": "Ca6Si6O17(OH)2", "space_group": "P-1", "property": "relaxed structure and formation energy", "method": {"name": "r²SCAN", "program": "dft", "known_error": "On oxides and halides in our tests, it missed measured formation enthalpies by 0.07 eV per atom and volumes by 1% on average. Its competing phases and elements may have used any of our builds. Put on one zero, their energies agreed within 0.13 meV per atom in nine of ten, but about one magnetic run in fifty ended in another state."}, "notes": ["A learned potential took the relaxation's first steps, and DFT finished it. No distortion of lower symmetry was looked for, except any that an order of spins or orbitals brings, so the crystal may be unstable against one.", "The hull is built from a list of measured and predicted phases of these elements, in the same method. Most of those were relaxed by a learned potential and then loosely by DFT, which in a few left the potential's cell as it was.", "A label such as Ca1 counts that element's sites, in the structure's order.", "Our list of phases has no other structure of this formula, so none was compared.", "The relaxed crystal is itself among the listed phases, one from the Materials Project.", "The gap in r²SCAN is typically 20 to 30% too narrow, by our tests."], "structure": {"cell": {"a": 7.036, "b": 7.362, "c": 8.705, "alpha": 102.19, "beta": 90.49, "gamma": 90.06}, "sites": [["Ca", "1a", 0, 0, 0], ["Ca", "1c", 0, 0.5, 0], ["Ca", "2i", 0.1539, 0.343, 0.3583], ["Ca", "2i", 0.1565, 0.8387, 0.3661], ["H", "2i", 0.3606, 0.5497, 0.1878], ["Si", "2i", 0.2678, 0.2174, 0.7111], ["Si", "2i", 0.2691, 0.6377, 0.712], ["Si", "2i", 0.4452, 0.0451, 0.1825], ["O", "1d", 0.5, 0, 0], ["O", "2i", 0.1165, 0.7132, 0.8466], ["O", "2i", 0.117, 0.2094, 0.8467], ["O", "2i", 0.1681, 0.1394, 0.5421], ["O", "2i", 0.1693, 0.6327, 0.5434], ["O", "2i", 0.2209, 0.0495, 0.2036], ["O", "2i", 0.2245, 0.5526, 0.2007], ["O", "2i", 0.3441, 0.43, 0.7212], ["O", "2i", 0.4702, 0.11, 0.7277], ["O", "2i", 0.4717, 0.7531, 0.7294]], "relaxed_in": "r²SCAN", "before_relaxation": {"source": "a calculated one from the Materials Project", "space_group": "P-1", "cell": {"a": 7.094, "b": 7.416, "c": 8.807, "alpha": 102.07, "beta": 90.1, "gamma": 90.08}, "sites": [["Ca", "1a", 0, 0, 0], ["Ca", "1c", 0, 0.5, 0], ["Ca", "2i", 0.1525, 0.3437, 0.3564], ["Ca", "2i", 0.1558, 0.8379, 0.3661], ["H", "2i", 0.3587, 0.5501, 0.185], ["Si", "2i", 0.2713, 0.2182, 0.7101], ["Si", "2i", 0.2735, 0.6354, 0.7105], ["Si", "2i", 0.4434, 0.0451, 0.1815], ["O", "1d", 0.5, 0, 0], ["O", "2i", 0.1195, 0.7084, 0.8454], ["O", "2i", 0.1213, 0.2128, 0.8476], ["O", "2i", 0.1698, 0.1405, 0.5424], ["O", "2i", 0.1742, 0.6316, 0.5426], ["O", "2i", 0.2184, 0.0488, 0.2019], ["O", "2i", 0.2229, 0.5538, 0.2001], ["O", "2i", 0.3553, 0.428, 0.7157], ["O", "2i", 0.4727, 0.1092, 0.7278], ["O", "2i", 0.4751, 0.7528, 0.7311]]}}, "values": {"formation_energy_eV_per_atom": -3.07, "energy_above_hull_meV_per_atom": 4, "cohesive_energy_eV_per_atom": 6.07, "band_gap_eV": 5.12, "gap_is_direct": true, "least_direct_gap_eV": 5.12, "density_g_per_cm3": 2.69, "volume_Å3_per_atom": 13.36, "magnetic_order": "none", "dimensions_of_bonding": 3, "is_polar": false, "nearest_neighbours_Å": {"H–O": 0.96, "Si–O": 1.59, "Ca–O": 2.32}, "neighbours": {"Ca1 and Ca2": "6 O at 2.32 to 2.42 Å [CaO₆ octahedron, angles 80 to 100°]", "Ca3 and Ca4": "7 O at 2.33 to 2.81 Å [more O from 3.35 Å]", "H": "1 O at 0.96 Å, facing 1 O at 2.21 Å (O–H···O 153°)", "Si1, Si2 and Si3": "4 O at 1.59 to 1.65 Å [SiO₄ tetrahedron, angles 101 to 115°]", "O1": "2 Si at 1.60 Å (180° apart)", "O2, O3, O4, O5 and O6": "1 Si at 1.59 to 1.62 Å and 3 Ca at 2.32 to 2.63 Å", "O7": "1 H at 0.96 Å and 3 Ca (1 at 2.32, 1 at 2.33 and 1 at 2.34 Å)", "O8": "2 Si at 1.64 Å (142° apart)", "O9 and O10": "2 Si at 1.63 to 1.65 Å (139° apart) and 1 Ca at 2.80 to 2.81 Å"}, "shortest_distances_of_other_pairs_Å": {"Ca–Si": 3.04, "Si–Si": 3.06, "Ca–Ca": 3.64}, "lowest_mixture_of_other_formulas": [{"formula": "Ca3Si3O8(OH)2", "space_group": "P-1", "share_of_atoms": 0.545, "formation_energy_eV_per_atom": -2.906, "structure_is_from": "the Materials Project"}, {"formula": "CaSiO3", "space_group": "P-1", "share_of_atoms": 0.455, "formation_energy_eV_per_atom": -3.277, "structure_is_from": "the Materials Project"}], "energy_above_that_mixture_meV_per_atom": 4}, "measured": ["Measured on Ca6Si6O17(OH)2 (xonotlite): density 2.7 g/cm³ (specific gravity of mineral).", "Measured on Ca6Si6O17(OH)2 (xonotlite, P2/c): density 2.7 g/cm³.", "Measured on Ca6Si6O17(OH)2 (xonotlite, Ma2bc polytype, P2/c): density 2.7 g/cm³ (calculated from X-ray cell).", "Measured on Ca6Si6O17(OH)2 (xonotlite): formation enthalpy -10022 kJ/mol (298 K).", "Measured on Ca6Si6O17(OH)2 (phase not stated): formation enthalpy -10025 kJ/mol (298 K)."], "notes_on_the_results": {"notes": ["Through its 6 O, Ca1 shares edges with 6 Ca, and corners with 6 Si. Through its 6 O, Ca2 shares edges with 6 Ca, and corners with 4 Si. Through their 7 O, Ca3 and Ca4 each share edges with 6 Ca and 2 Si, and corners with 3 Si. Through their 4 O, Si1 and Si2 each share an edge with 1 Ca, and corners with 5 Ca and 2 Si (Si–O–Si 139 to 142°). Through its 4 O, Si3 shares edges with 2 Ca, and corners with 1 Ca and 3 Si (Si–O–Si 139 to 180°).", "The formation energy is relative to fcc Ca, H₂ molecules, diamond Si and O₂ molecules.", "No moments survive from a start with parallel spins.", "The band gap is direct, at Γ."]}, "run_times": {"relaxation_and_ground_state": ["The learned potential PET-MAD, first guess at the structure, which DFT may not use (33 atoms): 29 s on 4 vCPUs (AMD EPYC).", "r²SCAN single point (33 atoms, 24 k-points, spin-polarised): 3 s on one H100 GPU.", "r²SCAN single point (33 atoms, 90 k-points): 21 s on 16 vCPUs (Intel Xeon).", "r²SCAN relaxation (33 atoms, 24 k-points, 6 steps): 8 s on 16 vCPUs (AMD EPYC).", "r²SCAN single point with band energies, 2 runs (33 atoms, 24 k-points): 30 s (bands at 30 k-points) and 98 s (bands at 106 k-points) on 4 vCPUs.", "Together these used 18 vCPU-minutes and 3 s of an H100."]}}